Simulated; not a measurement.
{"formula": "Sr5Ga6O14", "space_group": "P2_1/c", "property": "surface energy and band edges", "of": {"face": "(0 0 1)", "termination": "half a plane of Sr, with Sr at 0.34 Å beneath it as cut"}, "method": {"name": "r²SCAN on a slab, with HSE06 for the band edges that are marked so", "program": "dft", "known_error": "In our tests on ten faces, ionisation energies were on average 0.4 eV off in HSE06 and 0.8 in r²SCAN, and up to 1.1 and 1.7 too low (MgO), and seven faces' affinities 0.3 and 0.4 eV off on average, and up to 0.9 and 1.2; the surface energy is untested."}, "notes": ["The band edges are the crystal's own, and leave out the face's states in the gap.", "The cut leaves half of one plane on each side, and a face that ends in a whole plane can have very different values.", "The cut breaks 25.4 Sr–O (2.46 to 3.04 Å) bonds per nm², for the two new faces together.", "The slab is bare and stoichiometric. A learned potential (PET-OMat) chose its cut and starting positions, from which r²SCAN relaxed it, with its middle held. A reconstruction may have been missed.", "The remaining notes are on the crystal's structure and ground state.", "The measured crystal that matches it was made under high pressure, and may be only metastable at normal pressure.", "The gap in r²SCAN is typically 20 to 30% too narrow, by our tests."], "caution": "Some of these results are doubtful; see the notes after them.", "values": {"surface_energy_J_per_m2": 1.08, "ionisation_energy_eV": 3.02, "electron_affinity_eV": -0.67, "ionisation_energy_hse06_eV": 3.75, "electron_affinity_hse06_eV": -1.02, "filled_surface_states_above_valence_top_eV": 0.34, "tensile_surface_stress_averaged_over_directions_N_per_m": -1.2, "outer_atoms_move_out_from_slab_middle_A": {"Sr": -0.56}}, "structure": {"cell": {"a": 8.156, "b": 8.191, "c": 10.894, "beta": 92.33}, "sites": [["Sr", "2a", 0, 0, 0], ["Sr", "4e", 0.1593, 0.09, 0.469], ["Sr", "4e", 0.4083, 0.7477, 0.0026], ["Ga", "4e", 0.1043, 0.7287, 0.7394], ["Ga", "4e", 0.2688, 0.0862, 0.753], ["Ga", "4e", 0.3867, 0.0598, 0.2122], ["O", "4e", 0.1015, 0.1816, 0.8377], ["O", "4e", 0.1058, 0.7208, 0.9056], ["O", "4e", 0.1633, 0.5774, 0.1618], ["O", "4e", 0.228, 0.5819, 0.6515], ["O", "4e", 0.3369, 0.2381, 0.6387], ["O", "4e", 0.4133, 0.0586, 0.3771], ["O", "4e", 0.4243, 0.0104, 0.8654]], "relaxed_in": "r²SCAN", "starting_structure": "a measured one from the Crystallography Open Database", "slab": {"atoms": 200, "thickness_A": 21.8, "surface_cell": {"a": 8.16, "b": 16.38, "gamma": 90.0}}}, "ground_state": {"method": "r²SCAN", "program": "dft", "energy_above_hull_meV_per_atom": 4, "magnetic_order": "none"}, "notes_on_the_results": {"notes": ["Relaxing moves Sr atoms by up to 1.1 Å, so the values are of a face that has rearranged, and may no longer end as it was cut.", "The slab's lowest empty level lies 1.2 eV below the crystal's conduction band. It isn't counted as a state of the face, since it is bound by under 0.7 eV, if at all, and so probably spreads into the vacuum."]}, "run_times": {"this_property": ["The learned potential PET-OMat, first guess at the structure, which DFT may not use (50 atoms): 13 s on 4 vCPUs (AMD EPYC).", "The learned potential PET-OMat, screening and relaxations of candidate slabs, 4 runs: from 2.7 min (at most 128 atoms, 1 face) to 11 min (at most 128 atoms, 8 faces) on 16 vCPUs (AMD EPYC), summing to 29 min.", "r²SCAN relaxation in a fixed cell, 6 runs (cell with vacuum): from 43 s (100 atoms, 2 k-points, 6 steps) to 2.7 min (150 atoms, 4 k-points, 6 steps) on 16 vCPUs (AMD EPYC), summing to 9.8 min.", "r²SCAN single point, 12 runs: from 11 s (50 atoms, 24 k-points) to 2.5 min (150 atoms, 6 k-points, cell with vacuum) on 16 vCPUs (AMD EPYC), summing to 12 min.", "r²SCAN single point with band energies, 4 runs: from 10 s (50 atoms, 12 k-points, bands at 1 k-point) to 5.9 min (150 atoms, 6 k-points, bands at 17 k-points, cell with vacuum) on 16 vCPUs (AMD EPYC), summing to 17 min.", "r²SCAN single point with band energies (50 atoms, 8 k-points, bands at 1 k-point): 22 s on 4 vCPUs (AMD EPYC).", "HSE06 single point with band energies (50 atoms, 8 k-points, bands at 1 k-point): 28 s on 32 vCPUs (AMD EPYC).", "HSE06 single point, 3 runs (100 atoms, cell with vacuum): from 43 min to 85 min (both of those: 2 k-points) on 32 vCPUs, summing to 2.9 h.", "Together these used 110 vCPU-hours.", "These runs were for 3 cuts of its faces together."]}}